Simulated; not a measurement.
{"formula": "NiGa2O4", "space_group": "Imma", "property": "refractive index and optical absorption", "method": {"name": "r²SCAN+U by independent particles, moved to HSE06's gap, without excitons, local fields, phonons or spin–orbit coupling", "program": "dft", "known_error": "We have no test on magnets, and in our tests on 54 other crystals with direct gaps over 1.2 eV, it missed the refractive index measured below the gap by 3% on average."}, "notes": ["In a magnet one shift for all transitions is crude, and those within an ion's own shell, which colour many such crystals, are missing.", "The onsets share the error of HSE06's gap. In our tests on 44 magnetic insulators of 3d metals, HSE06 missed the measured gap, mostly an edge of absorption, by 0.7 eV on average, and was usually too wide.", "The remaining notes are on the crystal's structure and ground state.", "In our tests on oxides of divalent Mn or Ni, the gap in r²SCAN with a U was mostly too narrow, by up to 1.8 eV.", "r²SCAN+U can choose the wrong magnetic order, or give one to a crystal that really has none.", "With a U, an order of the d orbitals can distort a crystal far more than it really does."], "caution": "The crystal's structure or ground state is in some doubt; see the notes after the results.", "values": {"refractive_index_at_long_wavelengths": 1.93, "electronic_permittivity": 3.72, "refractive_index_at_589_nm": 1.97, "refractive_index_at_589_nm_by_polarisation": {"along a": 1.95, "along b": 1.98, "along c": 1.97}, "birefringence_at_long_wavelengths": 0.019, "birefringence_at_589_nm": 0.025, "abbe_number": 34, "onset_of_direct_absorption_at_1_per_μm_eV": 3.9, "onset_above_band_gap_eV": 0.31, "onset_of_direct_absorption_at_10_per_μm_eV": 4.73, "direct_absorption_at_589_nm_per_μm": 0, "efficiency_of_an_ideal_solar_cell_0.5_μm_thick_by_direct_absorption_percent": 0.3}, "structure": {"cell": {"a": 5.865, "b": 6.04, "c": 8.178}, "sites": [["Ni", "4e", 0, 0.25, 0.6334], ["Ga", "4a", 0, 0, 0], ["Ga", "4c", 0.25, 0.25, 0.25], ["O", "8h", 0, 0.0306, 0.2413], ["O", "8i", 0.2259, 0.25, 0.0069]], "relaxed_in": "r²SCAN+U (U = 2.4 eV on Ni)", "starting_structure": "a calculated one from the Materials Project"}, "ground_state": {"method": "r²SCAN+U", "program": "dft", "energy_above_hull_meV_per_atom": 97, "magnetic_order": "antiferromagnetic"}, "notes_on_the_results": {"notes": ["Every transition is moved up by 0.89 eV, which makes the least direct gap 3.71 eV, as in HSE06. The band gap in HSE06 is 3.59 eV, and without phonons nothing is absorbed between the two.", "The transition across r²SCAN+U's least direct gap is allowed: its Kane energy 2|p|²/m is 1.05 eV, as a mean over polarisations (0.00 along a, 3.2 along b and 0.00 along c).", "Some polarisation reaches 1 per μm at 3.73 eV, and at 4.55 eV all of them do, a spread of 0.82 eV. By axis, it is first reached at 4.55 eV along a, 3.73 eV along b and 4.34 eV along c.", "Up to 11 eV, the mean ε₂, smoothed by 0.1 eV, has a peak of 2.0 at 6.2 eV.", "The remaining notes are on the crystal's structure and ground state.", "The crystal's relaxation began in space group I4_1/amd with 14 atoms in the primitive cell, and didn't keep that symmetry.", "The crystal lies 97 meV per atom above another structure of this formula, one from OQMD in space group P4_122."]}, "run_times": {"this_property": ["HSE06 single point with band energies (28 atoms, 24 k-points, bands at 3 k-points, spin-polarised): 74 s on 16 vCPUs (AMD EPYC).", "r²SCAN+U single point with independent-particle optics (28 atoms, 150 k-points, 75-point k-mesh for the optics, 226 bands, k·p interpolation between the k-points, spin-polarised): 83 s on 16 vCPUs (AMD EPYC).", "r²SCAN+U single point with independent-particle optics (28 atoms, 150 k-points, 1 k-point for the optics, 61 empty bands, spin-polarised): 58 s on 16 vCPUs (AMD EPYC).", "Together these used 57 vCPU-minutes."]}}